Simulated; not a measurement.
{"formula": "Hf2Ir2Sn", "space_group": "P4/mbm", "property": "Mössbauer parameters", "of": {"nucleus": "119Sn"}, "method": {"name": "r²SCAN", "program": "dft", "known_error": "In our tests its isomer shifts missed 27 measured ones by 0.12 mm/s on average, and its splittings were typically a quarter off, and too large for tin(II)."}, "notes": ["The parameters are for atoms at rest. Velocities are for the γ ray of 23.87 keV. The splitting has the sign of eQVzz, for the excited level's tabulated quadrupole moment Q of −132 mb (Stone, IAEA, INDC(NDS)-0833, 2021).", "The isomer shift is against CaSnO₃ or SnO₂, from the density at the nucleus by a straight line that is fitted to the measured shifts of 27 sites. How well it ranks similar crystals hasn't been tested.", "Spin–orbit coupling is left out, which can move the gradients at and beside Hf, Ir and Sn. In our tests it moved some heavy elements' by next to nothing, and Bi's in Bi₂Se₃ by over half."], "values": {"sites": {"Sn": {"isomer_shift_mm_per_s": 1.69, "quadrupole_splitting_mm_per_s": -0.36, "Vzz_1e21_V_per_m2": 4.36, "asymmetry": 0, "Vzz_axis": "along c (towards a neighbouring Sn)"}}}, "structure": {"cell": {"a": 7.72, "c": 3.135}, "sites": [["Hf", "4g", 0.1601, 0.6601, 0], ["Ir", "4h", 0.3671, 0.8671, 0.5], ["Sn", "2b", 0, 0, 0.5]], "relaxed_in": "r²SCAN", "starting_structure": "a calculated one from the Open Quantum Materials Database"}, "ground_state": {"method": "r²SCAN", "program": "dft", "energy_above_hull_meV_per_atom": 60, "magnetic_order": "none"}, "notes_on_the_results": {"notes": ["At Sn, a coarser mesh of k-points changes the quadrupole splitting by 0.02 mm/s.", "By Löwdin's projections, Sn's valence shell holds 1.38 s and 2.88 p electrons, of which the p orbital along the axis of Vzz holds 0.87 electrons, and the two across it 1.01 each on average. These counts move charge from anions to cations, so they compare only between sites with like neighbours, and to about 0.03 electron. In our tests an imbalance of under 0.2 electron followed the gradient poorly. In a few test crystals an s electron was worth about +3.6 mm/s of shift, and a p electron −0.4."]}, "run_times": {"this_property": ["r²SCAN single point with electric field gradients (10 atoms, 2,106 k-points): 19 s on 16 vCPUs (AMD EPYC).", "r²SCAN single point with electric field gradients (10 atoms, 980 k-points): 24 s on 4 vCPUs (AMD EPYC).", "r²SCAN single point (10 atoms, 500 k-points): 46 s on 4 vCPUs (AMD EPYC).", "Together these used 9.7 vCPU-minutes."]}}